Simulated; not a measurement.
{"formula": "Ca3Au3Ga2", "space_group": "Cmcm", "property": "Mössbauer parameters", "of": {"nucleus": "197Au"}, "method": {"name": "r²SCAN", "program": "dft", "known_error": "Those of linear gold(I) were 11 to 38% too small, and those of square-planar gold(III) up to 1.9 mm/s off, most of all where the measured one is near zero."}, "notes": ["Spin–orbit coupling is left out, which can move the gradients at and beside Au. In our tests it moved some heavy elements' by next to nothing, and Bi's in Bi₂Se₃ by over half.", "Where the asymmetry is near 1, the signs and Vzz's axis say little.", "The line was fitted to shifts from −1.47 to +2.45 mm/s, so one outside that range may be further off."], "values": {"sites": {"Au1": {"isomer_shift_mm_per_s": null, "quadrupole_splitting_mm_per_s": -2.8, "Vzz_1e21_V_per_m2": -26.2, "asymmetry": 0.21, "Vzz_axis": "along c"}, "Au2": {"isomer_shift_mm_per_s": null, "quadrupole_splitting_mm_per_s": 2.13, "Vzz_1e21_V_per_m2": 17.8, "asymmetry": 0.89, "Vzz_axis": "at 85° to its shortest bond (to Ga)"}}}, "structure": {"cell": {"a": 4.521, "b": 10.759, "c": 14.893}, "sites": [["Ca", "4c", 0, 0.1211, 0.25], ["Ca", "8f", 0, 0.4126, 0.1042], ["Au", "4c", 0, 0.8257, 0.25], ["Au", "8f", 0, 0.119, 0.0447], ["Ga", "8f", 0, 0.2901, 0.5964]], "relaxed_in": "r²SCAN", "starting_structure": "a calculated one from the Alexandria database"}, "ground_state": {"method": "r²SCAN", "program": "dft", "energy_above_hull_meV_per_atom": 39, "magnetic_order": "none"}, "notes_on_the_results": {"notes": ["The parameters are for atoms at rest. Velocities are for the γ ray of 77.3 keV. The splitting has the sign of eQVzz, for the ground level's tabulated quadrupole moment Q of +547 mb (Stone, IAEA, INDC(NDS)-0833, 2021). A site's number counts its element's sites in the structure's order.", "At Au1 the isomer shift comes out as +5.74 mm/s.", "At Au2 the isomer shift comes out as +4.97 mm/s.", "By Löwdin's projections in the DFT code, Au1's d orbitals hold 9.65 electrons, and dxy + dx²−y² − (dxz + dyz)/2 − dz² is +0.06, with z along the axis of Vzz; Au2's d orbitals hold 9.61 electrons, and dxy + dx²−y² − (dxz + dyz)/2 − dz² is −0.01, with z along the axis of Vzz. These counts move charge from anions to cations, so they compare only between sites with like neighbours, and to about 0.03 electron. A positive imbalance makes Vzz more positive, but uneven p orbitals, which aren't counted, often outweigh it.", "The isomer shift is against a source in Pt, from the density at the nucleus by a straight line that is fitted to the measured shifts of 12 sites. It misses those by nearly a fifth of their range, so the shift isn't given as a value."]}, "run_times": {"this_property": ["r²SCAN single point with electric field gradients (16 atoms, 480 k-points): 57 s on 4 vCPUs (Intel Xeon).", "r²SCAN single point with electric field gradients on a coarser k-mesh as a check (16 atoms, 288 k-points): 78 s on 4 vCPUs (Intel Xeon).", "r²SCAN single point (16 atoms, 288 k-points): 24 s on 16 vCPUs (AMD EPYC).", "Together these used 15 vCPU-minutes."]}}